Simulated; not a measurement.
{"subject": "Diffusion of one N adatom on bare WC(0001), ending in W", "series": ["Adatoms on bare WC(0001), ending in W, in which the adatom changes", "N adatoms on bare faces of compounds and semiconductors, in which the substrate changes"], "substrate": "The cell has W₄₈C₃₆ and one adatom, in 10.07 × 10.07 Å at 120°, and is 24.0 Å high. The slab was cut from the bulk crystal, with 7 atomic layers, and W outermost on both sides. The lowest 3 are held at the bulk's places. Its lattice constants are r²SCAN+rVV10's. The clean slab was relaxed in each semilocal method, also from one random shake, which found nothing lower by over 0.02 eV.", "method": {"r²SCAN+rVV10": "Plane-wave PAW in the DFT code, with a cutoff of 510 eV (the middle of a smooth one), 3 × 3 k-points centred on Γ, Gaussian smearing of 0.15 eV extrapolated to zero, and a dipole correction. Sites and saddles were run without spin, unless a test of each found a lower magnetic state. Each site and saddle is converged to 0.03 eV/Å on DFT's own forces, and each saddle's DFT curvature along its path is negative or nearly zero, unless a doubt says otherwise. Forces had an SCF tolerance of 1e-6 eV an atom, which is looser than the default. Each energy had the default, and the program's search for lower electronic states.", "rev-vdW-DF2": "Converged in the same way in the same cell, with a cutoff of 510 eV. Its points began at r²SCAN+rVV10's, and it had no search of its own for other sites or paths.", "RPBE": "Converged in the same way in the same cell, with a cutoff of 510 eV. Its points began at r²SCAN+rVV10's, and it had no search of its own for other sites or paths.", "search": "The learned potential PET-MAD-S v1.6.0, corrected to this case's 14 r²SCAN+rVV10 points, proposed the structures. From 6 unlike places it found 1 site and traced 1 path between sites. Exchange with the surface's atoms isn't covered. Every energy here is DFT's, but which sites a saddle joins, and the stability of each point in other directions, rest on that corrected potential.", "left_out": "The energies have no zero-point or thermal part, and no spin–orbit coupling. The cell is neutral, and the surface has no defects but those named."}, "known_errors": ["Against 87 measured barriers on flat faces, mostly of metals, r²SCAN+rVV10's median error is 26% (0.08 eV), more often too high than too low, which misses our mark of 20%. Between cases that share an adatom or a substrate and differ by over 0.1 eV, it has the right order in 169 of 186 pairs, with a mean error of 47% of the mean difference. The measurements have errors too, and those of different laboratories sometimes differ severalfold. Only 9 of them aren't on metals (Ge(001), Si(001), TiO2(110), graphene), and there the median error is 31% (0.09 eV), or 26% in PBEsol.", "Against 26 measured adsorption energies of metal atoms, nearly all on metals, r²SCAN+rVV10's median error is 26% (0.53 eV; always guessing the measured median gives 15%), and it binds too strongly in 21. That misses our mark of 10%.", "A harder search from other starts, begun on another potential, was made for 19 random cases of this sort (4 slower ones, on the less symmetric faces above all, had not ended, and may do worse). It changed 1 of 18 barriers by over 0.03 eV (+0.12 eV), and 3 more had a value in only one of the searches. Rearranged structures are only met by chance, and it met one over 0.1 eV below the usual search's lowest in 4 of those cases. In one its lowest site was 0.1 eV (3%) lower.", "Thicker or wider slabs of this sort weren't tried with an adatom."], "meanings": "An adsorption energy is from the clean slab and the free atom, and is negative where the atom binds. A barrier for hopping is the highest saddle on the lowest route that was found from the adatom's lowest site to a copy of it, less that site's energy. A structure counts as rearranged, and not as a site, if an atom of the slab has left its place, or if the adatom lies over 2 Å below where it would touch the slab from above (by covalent radii).", "energies_eV": {"barrier for hopping, in the easiest direction": {"r²SCAN+rVV10": 1.01, "rev-vdW-DF2": 1.052, "RPBE": 0.982}, "adsorption energy": {"r²SCAN+rVV10": -6.957, "rev-vdW-DF2": -7.307, "RPBE": -6.684}}, "agreement_between_methods": ["The barrier for hopping spans 0.070 eV among these 3 methods, or 7% of their mean size.", "The adsorption energy spans 0.623 eV among these 3 methods, or 9% of their mean size.", "They agree on the sign of each energy that more than one of them gives."], "rates_per_second": {"about": "At 25, 100, 250 and 400 °C, for crossing one copy of that saddle from the site that its barrier counts from, by transition-state theory with no tunnelling or recrossing. Every method takes r²SCAN+rVV10's prefactors, which treat the adatom alone, on a held slab, as a quantum harmonic oscillator. The prefactors haven't been checked against measurements, and an error of 0.1 eV in a barrier changes a rate 49-fold at 25 °C and 5.6-fold at 400 °C.", "hopping, in the easiest direction": {"prefactor": "1.4e13, 1.3e13, 1.3e13, 1.3e13 (from vibrations of 11.9, 11.9 and 19.4 THz at the site, and 11.3 and 19.9 THz across the saddle)", "r²SCAN+rVV10": "1.2e-4, 3.1e-1, 2.4e3, 3.5e5", "rev-vdW-DF2": "2.3e-5, 8.3e-2, 9.4e2, 1.7e5", "RPBE": "3.6e-4, 7.4e-1, 4.5e3, 5.6e5", "fastest_over_slowest": "15, 8.8, 4.7, 3.3"}}, "routes_in_r²SCAN+rVV10": {"barrier for hopping, in the easiest direction": "Routes of this height span the whole plane. On the corrected potential one of them has 1 move, of 2.9 Å, and advances by (-2.5, 1.4) Å."}, "sites_and_saddles_in_r²SCAN+rVV10": {"lowest site": {"nearest_neighbours_A": "3 W at 2.01", "height_over_the_clean_slab's_outermost_atom_A": 1.18, "most_displaced_atom_of_the_slab": "W, by 0.05 Å", "adatom's_Bader_charge_e": -1.34, "adatom's_Hirshfeld_moment_muB": 0.0, "change_in_the_work_function_eV": 0.18, "atoms_around_the_adatom_A": "N 0.00 0.00 0.00; W 0.83 -1.43 -1.14; W -1.65 0.00 -1.14; W 0.83 1.43 -1.14; C 0.00 0.00 -2.57; W 3.40 0.00 -1.18; W -1.70 -2.94 -1.18; W -1.70 2.94 -1.18; C -2.51 -1.45 -2.54; C 0.00 -2.90 -2.54; C -2.51 1.45 -2.54; C 0.00 2.90 -2.54; C 2.51 -1.45 -2.54; C 2.51 1.45 -2.54"}, "saddle of the hop": {"energy_over_the_lowest_site_eV": 1.01, "nearest_neighbours_A": "1 W at 1.89, 2 W at 2.12", "height_over_the_clean_slab's_outermost_atom_A": 1.23, "most_displaced_atom_of_the_slab": "W, by 0.09 Å", "adatom's_Bader_charge_e": -1.37, "adatom's_Hirshfeld_moment_muB": 0.0, "change_in_the_work_function_eV": 0.04, "adatom's_rough_share_of_the_motion_along_the_path": 0.72, "atoms_around_the_adatom_A": "N 0.00 0.00 0.00; W -0.75 -1.29 -1.16; W -0.70 1.62 -1.18; W 1.75 0.21 -1.18; C -1.60 0.14 -2.57; C 0.92 -1.31 -2.57; C 0.93 1.61 -2.59; W 1.79 -2.80 -1.24; W -3.32 0.15 -1.24; W 1.78 3.08 -1.27; C -1.61 -2.79 -2.63"}}, "clean_surface": {"work_function_eV": {"r²SCAN+rVV10": 5.18, "rev-vdW-DF2": 5.11, "RPBE": 4.81}, "top_layer's_d_band_centre_from_the_Fermi_level_eV": {"r²SCAN+rVV10": {"W": 0.45}}}, "free_atom": {"moment_muB": {"r²SCAN+rVV10": 3.0, "rev-vdW-DF2": 3.0, "RPBE": 3.0}}, "run_times": ["r²SCAN+rVV10 relaxation of a clean slab (84 atoms): 477 s on 16 vCPUs (Intel Xeon).", "search for sites and paths on the learned potential PET-MAD-S v1.6.0 (85 atoms): 108 s on 8 vCPUs (AMD EPYC).", "r²SCAN+rVV10 single points that steer the search in the DFT code, 2 runs (85 atoms): 11 to 13 s each on one H100.", "search for sites and paths on the learned potential PET-MAD-S v1.6.0, corrected to the DFT points so far, 2 runs (85 atoms): 212 to 216 s each on 8 vCPUs (AMD EPYC, Intel Xeon).", "r²SCAN+rVV10 points that settle a minimum, and its search for lower states, in the DFT code (85 atoms): 72 s on one H100.", "r²SCAN+rVV10 points that settle a saddle, and its search for lower states, in the DFT code (85 atoms): 63 s on one H100.", "r²SCAN+rVV10 single point of a clean slab, with the search for lower states, in the DFT code (84 atoms): 702 s on 16 vCPUs (AMD EPYC 9755).", "r²SCAN+rVV10 states of a free atom in the DFT code (1 atoms): 41 s on 8 vCPUs (AMD EPYC).", "r²SCAN+rVV10 single points for the adatom's vibrations in the DFT code, 2 runs (85 atoms): 22 to 29 s each on one H100.", "rev-vdW-DF2 relaxation of a clean slab, 2 runs (84 atoms): 36 to 369 s each on 16 vCPUs (AMD EPYC).", "rev-vdW-DF2 single point of a clean slab, with the search for lower states, in the DFT code (84 atoms): 22 s on one H100.", "rev-vdW-DF2 states of a free atom in the DFT code (1 atoms): 34 s on 8 vCPUs (AMD EPYC).", "rev-vdW-DF2 points that settle a minimum, and its search for lower states, in the DFT code (85 atoms): 31 s on one H100.", "rev-vdW-DF2 points that settle a saddle, and its search for lower states, in the DFT code (85 atoms): 66 s on one H100.", "RPBE relaxation of a clean slab, 2 runs (84 atoms): 22 to 275 s each on 16 vCPUs (AMD EPYC).", "RPBE single point of a clean slab, with the search for lower states, in the DFT code (84 atoms): 25 s on one H100.", "RPBE states of a free atom in the DFT code (1 atoms): 16 s on 8 vCPUs (AMD EPYC).", "RPBE points that settle a minimum, and its search for lower states, in the DFT code (85 atoms): 34 s on one H100.", "RPBE points that settle a saddle, and its search for lower states, in the DFT code (85 atoms): 40 s on one H100."]}